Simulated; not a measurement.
{"formula": "CeNdBr5", "space_group": "P2_1/m", "property": "band gap", "method": {"name": "HSE06, without phonons or spin–orbit coupling", "program": "our DFT code", "known_error": "We have no test on such magnets, and in our tests on 44 magnetic insulators of 3d metals HSE06 missed the measured gap by 0.7 eV on average."}, "notes": ["The least direct gap is taken within one spin.", "HSE06's band edges were sought on its k-mesh, at points where the ground state's bands lie at or near their edges, and where its own levels pointed to a narrower gap. So a place that symmetry doesn't fix is usually taken from those bands, and is only rough.", "Real 4f levels can lie within the gap, and absorb light below it.", "Coordinates of k are in the reciprocal axes of the conventional cell.", "The remaining notes are on the crystal's structure and ground state.", "Nd is calculated as trivalent, with its 4f electrons held in the core, so their moment and levels are left out. Its PAW file is pslibrary's, regenerated with an added f projector that was set by agreement with VASP.", "r²SCAN+rVV10 can choose the wrong magnetic order, or give one to a crystal that really has none."], "caution": "The crystal's structure or ground state is in some doubt; see the notes after the results.", "structure": {"cell": {"a": 7.794, "b": 4.172, "c": 13.392, "beta": 88.7}, "sites": [["Ce", "2e", 0.0676, 0.25, 0.1621], ["Nd", "2e", 0.576, 0.25, 0.6573], ["Br", "2e", 0.1576, 0.25, 0.932], ["Br", "2e", 0.3086, 0.25, 0.49], ["Br", "2e", 0.6687, 0.25, 0.2743], ["Br", "2e", 0.6493, 0.25, 0.875], ["Br", "2e", 0.954, 0.25, 0.6729]], "relaxed_in": "r²SCAN+rVV10", "starting_structure": "a calculated one from the Alexandria database"}, "values": {"band_gap_eV": 0.73, "gap_type": "between opposite spins", "valence_top_at": "near k = (0.01, 0.32, −0.37)", "conduction_bottom_at": "Γ", "least_direct_gap_eV": 1.17, "least_direct_gap_at": "zone-boundary point k = (0.5, 0, 0.5)"}, "ground_state": {"method": "r²SCAN+rVV10", "program": "our DFT code", "energy_above_hull_meV_per_atom": 0, "band_gap_eV": 0.36, "magnetic_order_without_the_4f_moments_of_Nd": "ferromagnetic", "kind_of_order_is_decided_in_this_method": false}, "notes_on_the_results": {"notes": ["The valence top is in the majority spin, and the conduction bottom in the other.", "The remaining notes are on the crystal's structure and ground state.", "The crystal's strongest bonds, judged by their lengths, formed layers before its relaxation, and now form a three-dimensional network.", "r²SCAN leaves the 4f electron of trivalent Ce at the Fermi level, which can make an insulator a metal. A partly filled 4f shell has several states in r²SCAN, and a calculation can end in one that is up to 0.1 eV per atom above the lowest. Nd is really divalent in salts such as its diiodide, but is held trivalent here. This crystal's salt-forming anions can't take three electrons from each Nd, so it may really hold Nd²⁺, with another gap, volume and energy, or lie above a mixture that does.", "The magnetic order is undecided, since the lowest states are too close to rank with confidence.", "A distortion to a lower symmetry shifts atoms by up to 0.03 Å, which is averaged out in the structure that is given."]}, "run_times": {"this_property": ["Our DFT code, HSE06 single point with band energies, with its SCF unconverged (14 atoms, 18 k-points, bands at 10 k-points, spin-polarised): 2.6 min on 16 vCPUs (Intel Xeon).", "Our DFT code, HSE06 single point with band energies, 2 runs (14 atoms, 18 k-points, bands at 10 k-points, spin-polarised): 22 to 30 min each on 16 vCPUs (Intel Xeon).", "Our DFT code, PBEsol+U single point, 2 runs (14 atoms, 6 k-points, spin-polarised): 48 s to 4.2 min each on 4 vCPUs (Intel Xeon).", "Our DFT code, PBEsol+U search for the lowest filling of the orbitals (14 atoms, 6 k-points, spin-polarised, light settings): 77 s on 4 vCPUs (Intel Xeon).", "Together these used 15 vCPU-hours."]}}